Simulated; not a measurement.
{"formula": "GeS", "space_group": "Fddd", "property": "elastic stiffness", "method": {"name": "r²SCAN, from the stresses under small strains with the atoms relaxed, at 0 K", "program": "dft", "known_error": "In our tests of r²SCAN on semiconductors and insulators without moments, the bulk modulus was typically 6% from the measured one (167 crystals), and the shear modulus 4%, mostly too high (57)."}, "caution": "Some of these results are doubtful; see the notes after them.", "structure": {"origin_choice": 2, "cell": {"a": 7.25, "b": 8.664, "c": 10.967}, "sites": [["Ge", "16e", 0.3596, 0.125, 0.125], ["S", "16f", 0.125, 0.3263, 0.125]], "relaxed_in": "r²SCAN", "starting_structure": "a calculated one from the Alexandria database"}, "values": {"bulk_modulus_GPa": null, "shear_modulus_GPa": null, "young_modulus_GPa": null, "poisson_ratio": null, "elastically_stable": null, "elastic_constants_GPa": null, "density_g_per_cm3": 4.04}, "measured": ["Measured on GeS (amorphous): density 3.31 g/cm³.", "Measured on GeS (amorphous): density 3.31 g/cm³ (freshly precipitated powder)."], "ground_state": {"method": "r²SCAN", "program": "dft", "energy_above_hull_meV_per_atom": 139, "magnetic_order": "none"}, "notes_on_the_results": {"notes": ["A strain of about 1% moves atoms by up to 0.22 Å, and that cell ends about 14 meV per atom below the relaxed crystal. So the crystal is unstable, or only a small barrier keeps it from a lower structure, and there are no reliable elastic constants. Atoms of the site S move furthest, one of them roughly along [101], under the strain ε₃ = +1%, ε₆ = −1.5% (x along a and y in the plane of a and b).", "A linear fit to the stresses all the same gives, in GPa, C₁₁ = 41.5, C₁₂ = 26.0, C₁₃ = −6.8, C₂₂ = 42.8, C₂₃ = 2.1, C₃₃ = 79.7, C₄₄ = 20.8, C₅₅ = 13.3, C₆₆ = 9.0 (atoms relaxed under strains of about 1%, x along a and y in the plane of a and b). Hill's mean of those gives a bulk modulus of 22.8 GPa and a shear modulus of 15.5 GPa. These numbers may be far off, and don't count as results.", "That fit includes the lower structure's stress, so its numbers aren't this crystal's.", "The remaining notes are on the crystal's structure and ground state.", "Another structure of this formula, a measured one (COD 2107064) in space group Pnma, whose strongest bonds, judged by their lengths, form layers, lies 95 meV per atom below the crystal.", "At its size, the gap in r²SCAN is typically 20 to 40% too narrow, by our tests, and can be under half the real one."]}, "run_times": {"this_property": ["r²SCAN relaxation in a fixed cell for the elastic constants, 6 runs (8 atoms, 288 k-points): from 7 s (5 steps) to 29 s (6 steps) on 16 vCPUs, summing to 99 s."]}}